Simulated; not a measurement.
{"formula": "FeNiGe", "space_group": "P2_1/m", "property": "relaxed structure and formation energy", "method": {"name": "r²SCAN", "program": "dft", "known_error": "On magnetic metals in our tests, it missed measured formation enthalpies by 0.08 eV per atom and volumes by 2% on average. Its competing phases and elements may have used any of our builds. Put on one zero, their energies agreed within 0.13 meV per atom in nine of ten, but about one magnetic run in fifty ended in another state."}, "notes": ["A learned potential took the relaxation's first steps, and DFT finished it. No distortion of lower symmetry was looked for, except any that an order of spins or orbitals brings, so the crystal may be unstable against one.", "The hull is built from a list of measured and predicted phases of these elements, in the same method. Most of those were relaxed by a learned potential and then loosely by DFT, which in a few left the potential's cell as it was.", "In our tests the cohesive energies of 22 transition metals missed by 0.4 eV per atom on average, and a compound carries its elements' errors in proportion.", "The states at the Fermi level are averaged over about 0.1 eV.", "The formation energy is relative to ferromagnetic bcc Fe, ferromagnetic fcc Ni and diamond Ge.", "r²SCAN puts the magnetic metals Cr, Fe and Co too low in energy beside many of their compounds, so one that has been made can seem unstable, most of all where that element is among its competing phases. In our tests, the formation energies of CoSb, Co₂P, Zr₂Co, HfCo₂, FeGe, FeSi and Cr₃Si lay about 0.1 to 0.2 eV per atom above measured ones, but those of Pt's alloys with Cr or Fe (CrPt₃, FePt, FePt₃ and Fe₃Pt) lay about as far below.", "r²SCAN can give a metal moments that are too large, or that the real one lacks, and can choose the wrong order."], "values": {"formation_energy_eV_per_atom": -0.121, "energy_above_hull_meV_per_atom": 65, "cohesive_energy_eV_per_atom": 4.52, "band_gap_eV": 0.0, "states_at_fermi_level_per_eV_per_atom": 0.41, "unenhanced_sommerfeld_coefficient_mJ_per_K2_per_mol_of_atoms": 0.96, "density_g_per_cm3": 8.45, "volume_Å3_per_atom": 12.26, "magnetic_order": "ferromagnetic", "kind_of_order_is_decided_in_this_method": true, "net_moment_μB_per_formula_unit": 2.71, "dimensions_of_bonding": 3, "is_polar": false, "nearest_neighbours_Å": {"Ni–Ge": 2.37, "Fe–Ge": 2.48}, "neighbours": {"Fe": "4 Ge (2 at 2.48, 1 at 2.63 and 1 at 2.64 Å), 4 Fe (2 at 2.48 and 2 at 2.49 Å) and 4 Ni (2 at 2.56, 1 at 2.82 and 1 at 2.86 Å)", "Ni": "5 Ge (1 at 2.37, 2 at 2.48 and 2 at 2.51 Å), 4 Fe (2 at 2.56, 1 at 2.82 and 1 at 2.86 Å) and 2 Ni at 2.69 Å", "Ge": "5 Ni (1 at 2.37, 2 at 2.48 and 2 at 2.51 Å) and 4 Fe (2 at 2.48, 1 at 2.63 and 1 at 2.64 Å)"}, "shortest_distances_of_other_pairs_Å": {"Ge–Ge": 2.97}, "lowest_mixture_of_other_formulas": [{"formula": "NiGe", "space_group": "Pnma", "share_of_atoms": 0.444, "formation_energy_eV_per_atom": -0.263, "structure_is_from": "the Materials Project"}, {"formula": "Fe9Ge", "space_group": "C2/m", "share_of_atoms": 0.37, "formation_energy_eV_per_atom": -0.05, "structure_is_by_analogy": true}, {"formula": "Ni3Ge2", "space_group": "Pnma", "share_of_atoms": 0.185, "formation_energy_eV_per_atom": -0.271, "structure_is_by_analogy": true}], "energy_above_that_mixture_meV_per_atom": 65}, "structure": {"cell": {"a": 3.818, "b": 3.177, "c": 6.152, "beta": 99.67}, "sites": [["Fe", "2e", 0.2517, 0.25, 0.0071], ["Ni", "2e", 0.6666, 0.25, 0.661], ["Ge", "2e", 0.8295, 0.25, 0.3064]], "relaxed_in": "r²SCAN", "before_relaxation": {"source": "a calculated one from the Alexandria database", "space_group": "P2_1/m", "cell": {"a": 3.785, "b": 3.276, "c": 6.124, "beta": 99.91}, "sites": [["Fe", "2e", 0.2502, 0.25, 0.004], ["Ni", "2e", 0.6665, 0.25, 0.6626], ["Ge", "2e", 0.8277, 0.25, 0.3011]]}}, "notes_on_the_results": {"notes": ["Another structure of this formula, one from the Materials Project in space group P6_3/mmc, lies 13 meV per atom below the crystal. That structure has a formation energy of −0.134 eV per atom and 12.1 Å³ per atom, and is listed with 6 atoms in its primitive cell. On its own mesh of k-points, that structure's gap is zero in r²SCAN."]}, "run_times": {"relaxation_and_ground_state": ["The learned potential PET-OMat, first guess at the structure, which DFT may not use (6 atoms): 8 s on 4 vCPUs (Intel Xeon).", "r²SCAN single point, 10 runs (6 atoms): from 10 s (120 k-points, spin-polarised) to 27 s (432 k-points, spin-polarised, light settings) on 4 vCPUs (Intel Xeon), summing to 3.5 min.", "r²SCAN single point, 19 runs (spin-polarised): from 10 s (12 atoms, 240 k-points, light settings) to 2.9 min (24 atoms, 336 k-points) on 16 vCPUs (Intel Xeon), summing to 11 min.", "r²SCAN relaxation, 10 runs (spin-polarised): from 24 s (12 atoms, 270 k-points, 4 steps) to 2.0 min (24 atoms, 140 k-points, 8 steps) on 16 vCPUs (Intel Xeon), summing to 8.1 min.", "r²SCAN single point with band energies, 2 runs (6 atoms, 1,200 k-points, bands at 396 k-points, spin-polarised): 17 to 32 s each on 16 vCPUs (Intel Xeon).", "Together these used 5.5 vCPU-hours."]}}